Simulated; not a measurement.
{"formula": "Ca2AuN", "space_group": "Cmcm", "property": "Raman spectrum", "method": {"name": "harmonic modes at Γ, from force constants by perturbation theory in r²SCAN", "program": "The DFT code, with our own scripts for the modes and their symmetries", "known_error": "In our tests on 8 metals, half of 23 measured Raman lines were met within 2.1%, but three were 13 to 15% off."}, "notes": ["Only a few kinds of bond are examined in naming a mode's motion, so it may also stretch others.", "The lines' areas aren't calculated.", "The k-points can move a metal's low modes far: in our tests a denser mesh raised one by half in one metal, and made a large imaginary one real in another.", "The values leave out spin–orbit coupling."], "caution": "Some of these results are doubtful; see the notes after them.", "structure": {"cell": {"a": 3.532, "b": 18.121, "c": 4.915}, "sites": [["Ca", "4c", 0, 0.1044, 0.25], ["Ca", "4c", 0, 0.2838, 0.25], ["Au", "4c", 0, 0.4596, 0.25], ["N", "4c", 0, 0.6933, 0.25]], "relaxed_in": "r²SCAN", "starting_structure": "a measured one from the Crystallography Open Database"}, "values": {"lines_allowed_by_symmetry": 12, "strongest_line_cm-1": null, "strongest_line_percent_of_area": null, "strongest_line_efficiency_1e-9_per_cm_per_sr": null, "total_efficiency_1e-9_per_cm_per_sr": null, "lines": [{"frequency_cm-1": 19, "symmetry": "B1g", "kinetic_energy_and_motion": "Au 100%"}, {"frequency_cm-1": 73, "symmetry": "Ag", "kinetic_energy_and_motion": "Au 99%"}, {"frequency_cm-1": 91, "symmetry": "B3g", "kinetic_energy_and_motion": "Au 86%"}, {"frequency_cm-1": 136, "symmetry": "B1g", "kinetic_energy_and_motion": "Ca 89%"}, {"frequency_cm-1": 153, "symmetry": "B3g", "kinetic_energy_and_motion": "Ca 84%"}, {"frequency_cm-1": 178, "symmetry": "Ag", "kinetic_energy_and_motion": "Ca 92%"}, {"frequency_cm-1": 194, "symmetry": "B1g", "kinetic_energy_and_motion": "Ca 94%"}, {"frequency_cm-1": 255, "symmetry": "Ag", "kinetic_energy_and_motion": "Ca 98%"}, {"frequency_cm-1": 282, "symmetry": "B3g", "kinetic_energy_and_motion": "Ca 94%; stretches Ca–N"}, {"frequency_cm-1": 334, "symmetry": "B1g", "kinetic_energy_and_motion": "N 84%, Ca 16%; stretches Ca–N"}, {"frequency_cm-1": 351, "symmetry": "B3g", "kinetic_energy_and_motion": "N 92%; stretches Ca–N"}, {"frequency_cm-1": 470, "symmetry": "Ag", "kinetic_energy_and_motion": "N 90%; stretches Ca–N"}], "optical_modes_by_where_symmetry_allows_them": {"Raman": "4Ag + 4B1g + 4B3g", "infrared": "3B1u + 3B2u + 3B3u"}}, "ground_state": {"method": "r²SCAN", "program": "dft", "energy_above_hull_meV_per_atom": 0, "magnetic_order": "none"}, "notes_on_the_results": {"notes": ["In r²SCAN the crystal has no gap, so any laser would be in resonance.", "The lowest frequency is too near zero to tell whether the crystal would distort, since for such a vibration a real one under 20 cm⁻¹ can't be told from an imaginary one.", "In its harmonic spectrum, by frozen waves, a mode at Γ or on the zone's boundary is too soft, beside the calculation's noise, to be sure of its frequency or that it's real.", "The remaining notes are on the crystal's structure and ground state.", "The ground state's bands, in r²SCAN, touch or overlap only slightly, and that functional can close a real gap."]}, "run_times": {"this_property": ["r²SCAN DFPT Γ-point phonons with their ground state (8 atoms, 560 k-points): 11 min on 16 vCPUs (AMD EPYC)."]}}